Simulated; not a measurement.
{"formula": "PbGe(PO4)2", "space_group": "C2/c", "property": "phonon spectrum", "method": {"name": "harmonic phonons by finite displacements in r²SCAN", "program": "The DFT code for the forces and phonopy 4.13 for the interpolation, with our own scripts for the force constants and sums", "known_error": "In our tests of r²SCAN on insulators without moments, the highest optical frequency at Γ, without any longitudinal shift, was typically 1.3% from the measured one (91 crystals) and the entropy at 298 K 1.2% (62), with nine in ten within about 6 and 4%, but one soft polar mode was 30% too low."}, "notes": ["The force constants are from frozen waves at 6 distinct wavevectors, on a superlattice that is at least 10 Å across.", "The LO–TO splitting is from Born charges and ε∞ found by perturbation theory with r²SCAN.", "The optical frequencies at Γ are without the shift of the longitudinal modes.", "The sums over the modes are given whether or not the crystal survives to each temperature, and leave out anharmonicity and thermal expansion.", "An instability between the calculated wavevectors could be missed, as could a weak one to a uniform strain.", "The Debye temperature is that of a Debye spectrum with the same mean frequency, and can lie far from the usual one, which rests on the sound waves.", "The dispersion's lines are in the reciprocal axes of the conventional cell, and run from Γ up to the wave that doubles the primitive cell. A point with * is interpolated, which is least sure for the lowest branches, and can make a real mode imaginary. At ζ = 0 the longitudinal modes have their shift for that direction.", "Wavevectors q are in the reciprocal axes of the conventional cell.", "The vibrations are calculated without spin–orbit coupling, which can shift them with such heavy atoms.", "The remaining notes are on the crystal's structure and ground state.", "The gap in r²SCAN is typically 20 to 30% too narrow, by our tests.", "With spin–orbit coupling a gap in r²SCAN is usually too narrow, so it needn't be nearer the real one than the gap without."], "structure": {"cell": {"a": 16.518, "b": 5.065, "c": 7.979, "beta": 115.11}, "sites": [["Pb", "4e", 0, 0.673, 0.25], ["Ge", "4c", 0.25, 0.25, 0], ["P", "8f", 0.1494, 0.2395, 0.2649], ["O", "8f", 0.0554, 0.2852, 0.1173], ["O", "8f", 0.1515, 0.0272, 0.8641], ["O", "8f", 0.1694, 0.4643, 0.4105], ["O", "8f", 0.2234, 0.2309, 0.1996]], "relaxed_in": "r²SCAN", "starting_structure": "a calculated one from the Materials Cloud three-dimensional crystals database, as copied in the data set Massive Atomic Diversity"}, "values": {"has_imaginary_modes": false, "highest_frequency_cm-1": 1218, "optical_frequencies_at_gamma_cm-1": [33, 56, 62, 77, 85, 103, 114, 122, 131, 134, 148, 171, 181, 194, 207, 216, 218, 221, 238, 249, 265, 268, 284, 288, 297, 299, 307, 315, 317, 340, 384, 386, 414, 418, 418, 422, 444, 460, 487, 497, 499, 535, 536, 537, 554, 560, 578, 578, 588, 635, 656, 658, 691, 927, 932, 956, 960, 982, 988, 995, 1009, 1047, 1049, 1051, 1080, 1124, 1137, 1181, 1189], "highest_longitudinal_frequency_at_gamma_cm-1": 1218, "frequencies_at_zone_boundary_cm-1": {"q = (1, 0, 0)": [26, 51, 51, 54, 57, 68, 81, 98, 99, 114, 117, 125, 133, 168, 176, 176, 198, 199, 207, 219, 225, 234, 246, 265, 270, 284, 290, 296, 302, 312, 317, 328, 345, 377, 382, 421, 426, 428, 442, 456, 459, 477, 483, 499, 535, 535, 543, 554, 565, 573, 583, 585, 650, 656, 684, 691, 927, 933, 957, 960, 980, 992, 995, 1009, 1045, 1055, 1064, 1075, 1133, 1177, 1202, 1204], "q = (1/2, 1/2, 0)": [30, 53, 59, 65, 68, 69, 101, 108, 131, 137, 156, 161, 172, 189, 194, 200, 204, 220, 225, 227, 254, 254, 264, 265, 282, 283, 292, 304, 306, 312, 320, 324, 364, 365, 392, 393, 408, 411, 423, 429, 471, 476, 485, 485, 526, 526, 557, 561, 573, 580, 600, 602, 647, 647, 666, 666, 959, 961, 963, 966, 999, 999, 1019, 1019, 1042, 1049, 1064, 1086, 1128, 1145, 1181, 1183], "q = (1/2, 1/2, 1/2)": [37, 41, 59, 64, 67, 80, 94, 106, 134, 135, 142, 149, 171, 175, 183, 189, 223, 238, 239, 245, 250, 253, 272, 281, 281, 286, 289, 301, 310, 313, 315, 319, 340, 344, 397, 398, 402, 404, 433, 439, 475, 479, 482, 484, 532, 533, 555, 557, 567, 586, 591, 607, 647, 648, 665, 666, 951, 953, 969, 972, 995, 1005, 1006, 1008, 1054, 1057, 1069, 1080, 1127, 1134, 1183, 1188], "q = (0, 0, 1/2)": [48, 48, 54, 54, 64, 64, 93, 93, 105, 105, 115, 115, 142, 142, 180, 180, 208, 208, 218, 218, 232, 232, 249, 249, 271, 271, 289, 289, 304, 304, 340, 340, 366, 366, 383, 383, 423, 423, 445, 445, 481, 481, 495, 495, 534, 534, 555, 555, 570, 570, 589, 589, 645, 645, 676, 676, 930, 930, 958, 958, 997, 997, 1003, 1003, 1044, 1044, 1104, 1104, 1129, 1129, 1189, 1189], "q = (1, 0, 1/2)": [48, 48, 55, 55, 75, 75, 95, 95, 98, 98, 117, 117, 146, 146, 174, 174, 216, 216, 222, 222, 227, 227, 263, 263, 272, 272, 287, 287, 303, 303, 330, 330, 366, 366, 384, 384, 426, 426, 455, 455, 460, 460, 494, 494, 532, 532, 551, 551, 572, 572, 584, 584, 665, 665, 672, 672, 930, 930, 959, 959, 997, 997, 1003, 1003, 1051, 1051, 1069, 1069, 1146, 1146, 1205, 1205]}, "dispersion_cm-1": {"(ζ, 0, 0)": {"ζ = 0": [0, 0, 0, 35, 56, 62, 77, 85, 114, 121, 131, 134, 148, 153, 171, 181, 196, 207, 216, 218, 221, 238, 249, 265, 268, 284, 288, 299, 299, 313, 317, 323, 340, 384, 386, 418, 418, 419, 444, 455, 460, 487, 497, 499, 535, 536, 542, 554, 560, 578, 578, 590, 635, 658, 689, 691, 927, 932, 956, 961, 982, 990, 995, 1009, 1047, 1051, 1061, 1080, 1137, 1181, 1189, 1201], "ζ = 1/2*": [22, 35, 40, 50, 59, 62, 74, 83, 114, 119, 124, 132, 138, 159, 171, 181, 196, 210, 212, 214, 223, 236, 248, 264, 270, 284, 288, 298, 301, 312, 317, 325, 342, 382, 383, 419, 421, 423, 444, 456, 459, 484, 488, 499, 535, 536, 542, 554, 562, 574, 583, 587, 642, 657, 688, 690, 927, 932, 957, 961, 981, 991, 995, 1009, 1047, 1053, 1062, 1078, 1135, 1179, 1196, 1202], "ζ = 1": [26, 51, 51, 54, 57, 68, 81, 98, 99, 114, 117, 125, 133, 168, 176, 176, 198, 199, 207, 219, 225, 234, 246, 265, 270, 284, 290, 296, 302, 312, 317, 328, 345, 377, 382, 421, 426, 428, 442, 456, 459, 477, 483, 499, 535, 535, 543, 554, 565, 573, 583, 585, 650, 656, 684, 691, 927, 933, 957, 960, 980, 992, 995, 1009, 1045, 1055, 1064, 1075, 1133, 1177, 1202, 1204]}, "(0, ζ, 0)": {"ζ = 0": [0, 0, 0, 33, 56, 62, 85, 90, 103, 114, 122, 131, 134, 148, 175, 181, 194, 207, 218, 219, 221, 238, 250, 265, 271, 284, 288, 297, 307, 314, 315, 340, 370, 386, 407, 414, 418, 418, 422, 445, 460, 487, 499, 502, 536, 537, 537, 554, 560, 578, 586, 588, 635, 656, 658, 691, 927, 932, 960, 982, 988, 995, 1007, 1040, 1047, 1049, 1080, 1102, 1124, 1145, 1181, 1189], "ζ = 1/2*": [30, 53, 57, 63, 69, 70, 103, 106, 130, 144, 148, 165, 171, 189, 193, 200, 204, 221, 225, 227, 252, 255, 260, 268, 281, 284, 292, 305, 306, 312, 317, 327, 362, 368, 391, 393, 409, 410, 422, 430, 471, 477, 484, 486, 526, 526, 557, 562, 570, 588, 590, 606, 647, 648, 665, 666, 959, 962, 963, 966, 995, 1006, 1012, 1023, 1043, 1048, 1063, 1090, 1125, 1146, 1179, 1186], "ζ = 1": [26, 51, 51, 54, 57, 68, 81, 98, 99, 114, 117, 125, 133, 168, 176, 176, 198, 199, 207, 219, 225, 234, 246, 265, 270, 284, 290, 296, 302, 312, 317, 328, 345, 377, 382, 421, 426, 428, 442, 456, 459, 477, 483, 499, 535, 535, 543, 554, 565, 573, 583, 585, 650, 656, 684, 691, 927, 933, 957, 960, 980, 992, 995, 1009, 1045, 1055, 1064, 1075, 1133, 1177, 1202, 1204]}, "(0, 0, ζ)": {"ζ = 0": [0, 0, 0, 56, 62, 64, 77, 85, 114, 115, 122, 131, 134, 148, 171, 181, 202, 214, 216, 218, 221, 238, 249, 265, 268, 284, 288, 297, 299, 312, 317, 340, 367, 384, 386, 414, 418, 418, 423, 444, 460, 487, 497, 504, 535, 536, 554, 559, 560, 578, 578, 595, 635, 658, 659, 691, 927, 932, 956, 960, 982, 995, 1005, 1009, 1047, 1051, 1080, 1114, 1137, 1147, 1181, 1189], "ζ = 1/4*": [25, 37, 44, 59, 63, 75, 83, 83, 107, 110, 116, 123, 134, 146, 175, 182, 208, 212, 216, 218, 221, 242, 243, 263, 271, 279, 283, 298, 303, 306, 320, 349, 359, 377, 379, 404, 418, 424, 434, 447, 467, 487, 495, 502, 534, 535, 555, 556, 566, 573, 584, 593, 638, 652, 664, 687, 928, 931, 957, 960, 987, 996, 1004, 1008, 1046, 1047, 1088, 1114, 1133, 1138, 1184, 1190], "ζ = 1/2": [48, 48, 54, 54, 64, 64, 93, 93, 105, 105, 115, 115, 142, 142, 180, 180, 208, 208, 218, 218, 232, 232, 249, 249, 271, 271, 289, 289, 304, 304, 340, 340, 366, 366, 383, 383, 423, 423, 445, 445, 481, 481, 495, 495, 534, 534, 555, 555, 570, 570, 589, 589, 645, 645, 676, 676, 930, 930, 958, 958, 997, 997, 1003, 1003, 1044, 1044, 1104, 1104, 1129, 1129, 1189, 1189]}}, "density_of_states": {"bin_width_cm-1": 100, "percent_of_modes": [10, 12, 16, 11, 12, 11, 6, 0, 0, 8, 9, 5, 0]}, "mean_frequency_cm-1": 487, "mean_frequency_by_element_cm-1": {"Pb": 65, "Ge": 286, "P": 648, "O": 524}, "debye_temperature_of_the_mean_frequency_K": 934, "widest_gap_cm-1": 236, "branch_groups": [{"branches": 44, "range_cm-1": [0, 506], "kinetic_energy_percent": {"O": 64, "Pb": 14, "Ge": 13}}, {"branches": 8, "range_cm-1": [526, 607], "kinetic_energy_percent": {"O": 70, "P": 26}}, {"branches": 4, "range_cm-1": [635, 691], "kinetic_energy_percent": {"O": 69, "P": 26}}, {"branches": 16, "range_cm-1": [927, 1218], "kinetic_energy_percent": {"O": 71, "P": 29}}], "zero_point_energy_meV_per_atom": 90.6, "vibrational_free_energy_meV_per_atom": {"50 K": 90, "100 K": 88, "200 K": 80, "298 K": 65, "600 K": -12, "1000 K": -166}, "vibrational_entropy_J_per_K_mol_atoms": {"50 K": 1.8, "100 K": 5.1, "200 K": 11.7, "298 K": 17.5, "600 K": 30.8, "1000 K": 42.4}, "isochoric_heat_capacity_J_per_K_mol_atoms": {"50 K": 3.0, "100 K": 6.7, "200 K": 12.6, "298 K": 16.3, "600 K": 21.5, "1000 K": 23.5}, "isochoric_specific_heat_at_298_K_J_per_g_K": 0.416, "mean_on_site_force_constant_N_per_m": {"Pb": 75, "Ge": 451, "P": 1004, "O": 359}, "rms_displacement_along_one_axis_at_298_K_Å": {"Pb": 0.114, "Ge": 0.066, "P": 0.068, "O": 0.091}, "rms_displacement_along_one_axis_at_0_K_Å": {"Pb": 0.038, "Ge": 0.034, "P": 0.039, "O": 0.057}, "rms_displacement_by_axis_at_298_K_Å": {"Pb": {"a": 0.099, "b": 0.105, "c": 0.137}, "Ge": {"a": 0.069, "b": 0.06, "c": 0.064}, "P": {"a": 0.074, "b": 0.061, "c": 0.068}, "O": {"a": 0.091, "b": 0.089, "c": 0.092}}}, "ground_state": {"method": "r²SCAN", "program": "dft", "energy_above_hull_meV_per_atom": 0, "magnetic_order": "none"}, "notes_on_the_results": {"notes": ["The zone's boundary is listed only where a wave doubles the cell. The softest mode there has 100% of its kinetic energy on Pb, and moves the atoms mostly along c. Pb moves furthest."]}, "run_times": {"this_property": ["r²SCAN single point (24 atoms, 48 k-points): 19 s on 4 vCPUs (AMD EPYC).", "r²SCAN single point, 171 runs: from 6 s (24 atoms, 48 k-points) to 26 s (48 atoms, 24 k-points) on 16 vCPUs, summing to 43 min.", "r²SCAN DFPT permittivity and Born charges with their ground state (24 atoms, 36 k-points, further k-points of its own for the field's response): 26 s on 16 vCPUs (Intel Xeon).", "phonopy, phonon spectrum and thermal properties from given force constants (24 atoms): 12 s on 4 vCPUs (AMD EPYC).", "phonopy, phonon density of states from given force constants (24 atoms): 6 s on 4 vCPUs (AMD EPYC).", "phonopy, phonon dispersion from given force constants (24 atoms): 2 s on 4 vCPUs (AMD EPYC).", "Together these used 12 vCPU-hours."]}}